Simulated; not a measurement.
{"formula": "Ca2ZnOsO6", "space_group": "P2_1/c", "property": "Mössbauer parameters", "of": {"nucleus": "189Os"}, "method": {"name": "r²SCAN", "program": "dft", "known_error": "These runs use the DFT code's usual PAW data, as the ground state did."}, "notes": ["The parameters are for atoms at rest. Velocities are for the γ ray of 36.2 keV. The coupling is eQVzz, for the ground level's tabulated quadrupole moment Q of +860 mb (Stone, IAEA, INDC(NDS)-0833, 2021).", "The hyperfine field rests on the calculated magnetic order, leaves out its orbital and dipolar parts, which can be as large, and isn't given as a value. It has hardly been tested at this nucleus, and may be several times off.", "The isomer shift is against a source of ¹⁸⁹Ir, from the density at the nucleus by a straight line that is fitted to the measured shifts of 5 sites. So few sites, none of them in an alloy, make the known error itself unsure, and three of them are complex ions, which we calculated in salts of our own choice. We haven't compared this nucleus's calculated couplings with measured ones.", "Spin–orbit coupling is left out, which can move the gradients at and beside Os. In our tests it moved some heavy elements' by next to nothing, and Bi's in Bi₂Se₃ by over half.", "The gradients are those of the magnetic state, whose order, uneven filling of the orbitals or slight distortion can give a site a gradient or an asymmetry that the structure's symmetry forbids.", "The gradient at Os depends on how its open d shell is filled, which spin–orbit coupling, left out here, can change. In our tests on four salts of Fe with nearly degenerate d orbitals, the splittings were mostly 1.6 to 3 times too large.", "The remaining notes are on the crystal's structure and ground state.", "Without a U, r²SCAN can turn an insulating oxide or halide with moments into a metal.", "The magnetic orders were compared without spin–orbit coupling, which is strong on Os, and can change which is lowest.", "r²SCAN can give a metal moments that are too large, or that the real one lacks, and can choose the wrong order."], "values": {"sites": {"Os": {"isomer_shift_mm_per_s": -0.9, "quadrupole_coupling_mm_per_s": -9.52, "Vzz_1e21_V_per_m2": -13.4, "asymmetry": 0.54, "Vzz_axis": "at 58° to its shortest bond (to O)", "contact_hyperfine_field_T": null}}}, "structure": {"cell": {"a": 5.389, "b": 5.583, "c": 9.325, "beta": 124.73}, "sites": [["Ca", "4e", 0.2315, 0.059, 0.747], ["Zn", "2a", 0, 0, 0], ["Os", "2d", 0.5, 0, 0.5], ["O", "4e", 0.16, 0.1933, 0.4514], ["O", "4e", 0.2652, 0.7158, 0.449], ["O", "4e", 0.3545, 0.0293, 0.2595]], "relaxed_in": "r²SCAN", "starting_structure": "a calculated one from the Alexandria database"}, "ground_state": {"method": "r²SCAN", "program": "dft", "energy_above_hull_meV_per_atom": 0, "magnetic_order": "ferromagnetic"}, "notes_on_the_results": {"notes": ["At Os the calculation gives a contact hyperfine field of −74.1 T, counted as positive along the crystal's net spin moment.", "By Löwdin's projections in the DFT code, Os's d orbitals hold 5.61 electrons, and dxy + dx²−y² − (dxz + dyz)/2 − dz² is −0.20, with z along the axis of Vzz. These counts move charge from anions to cations, so they compare only between sites with like neighbours, and to about 0.03 electron. A positive imbalance makes Vzz more positive, but uneven p orbitals, which aren't counted, often outweigh it."]}, "run_times": {"this_property": ["r²SCAN single point with electric field gradients (20 atoms, 768 k-points, spin-polarised): 70 s on 16 vCPUs (Intel Xeon).", "r²SCAN single point with electric field gradients on a coarser k-mesh as a check (20 atoms, 378 k-points, spin-polarised): 80 s on 16 vCPUs (Intel Xeon).", "r²SCAN single point (20 atoms, 576 k-points, spin-polarised): 2.1 min on 16 vCPUs (Intel Xeon).", "Together these used 74 vCPU-minutes."]}}